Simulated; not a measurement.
{"formula": "YbBO2(OH)", "space_group": "P2_1/c", "property": "plasma frequency and Fermi velocity", "method": {"name": "r²SCAN", "program": "The DFT code and BoltzTraP2 26.3.1", "known_error": "In our tests on 28 metals, its plasma frequencies missed the measured ones by 13% in the median and were mostly too high, most of all in the magnets Fe and FeSn, at 1.7 and 2.6 times the measured."}, "notes": ["BoltzTraP2 interpolated the bands from 648 irreducible k-points. The sums over the Fermi surface are at 300 K, without spin–orbit coupling. The plasma frequency is Drude's, unscreened. All electrons are taken to have one mean free path λ, which isn't calculated. Correlations that make electrons heavier are left out.", "The remaining notes are on the crystal's structure and ground state.", "r²SCAN binds trivalent Yb too weakly, by about 0.6 eV for each Yb atom beyond its usual error, and divalent YbCl₂ by 0.4, in our tests against measurement."], "caution": "Some of these results are doubtful; see the notes after them.", "structure": {"cell": {"a": 3.614, "b": 9.614, "c": 7.916, "beta": 110.78}, "sites": [["Yb", "4e", 0.0738, 0.0095, 0.2813], ["H", "4e", 0.2002, 0.7362, 0.6384], ["B", "4e", 0.2939, 0.2398, 0.082], ["O", "4e", -0.0045, 0.1678, 0.9433], ["O", "4e", 0.3136, 0.1188, 0.5764], ["O", "4e", 0.4682, 0.6586, 0.2818]], "relaxed_in": "r²SCAN", "starting_structure": "a guess, made by putting other elements into another crystal's structure, and relaxing or resizing it with learned potentials"}, "values": {"plasma_frequency_eV": 0.52, "rms_fermi_velocity_1e5_m_per_s": 1.29, "resistivity_times_mean_free_path_1e-16_ohm_m2": 452, "lowest_plasma_frequency_eV": 0.49, "highest_plasma_frequency_eV": 0.57, "resistivity_times_mean_free_path_along_best_axis_1e-16_ohm_m2": 357, "resistivity_times_mean_free_path_along_worst_axis_1e-16_ohm_m2": 523}, "ground_state": {"method": "r²SCAN", "program": "dft", "energy_above_hull_meV_per_atom": 134, "magnetic_order": "none"}, "notes_on_the_results": {"notes": ["The plasma frequency is 0.57 eV at 24° from a, 0.50 along b and 0.49 at 18° from [101], with a root mean square of 0.52. On their own k-mesh, these sums have 0.067 states per eV and atom at the Fermi level.", "The resistivity times λ is 357 × 10⁻¹⁶ Ω m² at 10° from a, 518 at 10° from the normal to the ab plane and 523 along b, with a harmonic mean of 452.", "r²SCAN puts ytterbium's filled 4f states too high, so the real crystal may be a semiconductor, with no Fermi surface.", "In this method it has few carriers, whose number rests on a slight overlap of the bands, so these figures are only rough.", "The remaining notes are on the crystal's structure and ground state.", "r²SCAN puts ytterbium's filled 4f states too high, which often closes a gap. In that functional the crystal's electrons nearly fill whole bands, so the real one may well be a semiconductor.", "Spin–orbit coupling takes the ground state's density of states at the Fermi level from 0.10 to 0.68 per eV per atom. So large a change may come from a sharp peak, and is then unreliable."]}, "run_times": {"this_property": ["r²SCAN single point with band energies, 5 runs (24 atoms, 180 k-points): from 9 s (bands at 100 k-points) to 52 s (bands at 648 k-points) on 16 vCPUs, summing to 2.8 min.", "BoltzTraP2, band interpolation and Boltzmann transport, 3 runs (24 atoms, 30 bands): from 11 s (648 irreducible k-points) to 13 s (100 irreducible k-points) on 4 vCPUs (AMD EPYC), summing to 36 s.", "Together these used 47 vCPU-minutes."]}}